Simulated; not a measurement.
{"formula": "K3Hg4F12", "space_group": "Im-3", "property": "orbital make-up of the electronic states", "method": {"name": "r²SCAN, with Löwdin's projections of the states", "program": "our DFT code", "known_error": "In our tests on 61 crystals, our DFT code and VASP agreed within 0.05 eV on a centre and 1 point on a share nine times in ten, but another choice of orbitals often changes a share by 10 to 60% of itself, and typically moves a centre by 0.1 eV, or by 0.3 for an early metal's d and 0.7 for a metal's p."}, "notes": ["Our DFT code projects the states on free atoms' orbitals, made orthogonal by Löwdin's method, and our own script averages over energy, so counts and shares are approximate.", "A shell's centre is the mean energy of the middle 80% of its filled states, over all its element's atoms, and its marks are the means around their 10% and 90% points. Its count includes its share of the bonds, so a formally empty shell has one too.", "What a shell has below the lowest energy that is counted, as in the 2s bands of N, O and F, is left out, so its count can be short.", "Energies are from the Fermi level, and states are counted down to −12 eV, or −17 for K 3p and Hg 5d. A shell may have gaps between its marks, so its centre is a mean and needn't be a level. Weight in a distant band can pull a mark far out, and the centre too.", "Densities of states are of both spins, and are converged to about 5%, except beside narrow peaks and in dips. Those at the Fermi level are averaged over about 0.1 eV, so beside a steep edge they take in its tail.", "The empty d shell of K isn't projected on, though those of Ca, Sr and Ba are. So the other atoms' figures take in part of that weight, and can read up to about a fifth higher than they would beside one of those three.", "The rest of the states lies in shells that aren't named, such as most elements' outer s, or in no orbital, as between the atoms. Most metals' empty p shells aren't projected on, so their neighbours' counts and shares take in part of that weight.", "These states are calculated without spin–orbit coupling, which would split Hg 5d."], "caution": "The crystal's structure or ground state is in some doubt; see the notes after the results.", "values": {"filled_shells": {"K 3p": {"electrons_per_atom": 6.0, "centre_eV": -11.01, "lower_mark_eV": -11.1, "upper_mark_eV": -10.9}, "Hg 5d": {"electrons_per_atom": 9.8, "centre_eV": -4.5, "lower_mark_eV": -6.1, "upper_mark_eV": -1.6}, "F 2p": {"electrons_per_atom": 5.7, "centre_eV": -2.74, "lower_mark_eV": -5.4, "upper_mark_eV": -1.5}}, "states_at_the_fermi_level_per_eV_per_atom": 0.3, "mean_states_per_eV_per_atom_in_ranges_from_the_fermi_level": {"−1.5 to 0 eV": 0.32, "−0.3 to 0 eV": 0.3, "0 to 0.3 eV": 0.18, "0 to 1.5 eV": 0.035}, "shares_at_the_fermi_level_percent": {"F 2p": 63, "Hg 5d": 36, "the rest": 1}, "states_at_the_fermi_level_per_eV_per_atom_of_its_element": {"Hg 5d": 0.51, "F 2p": 0.3}}, "structure": {"cell": {"a": 8.811}, "sites": [["K", "6b", 0, 0.5, 0.5], ["Hg", "8c", 0.25, 0.25, 0.25], ["F", "24g", 0, 0.231, 0.2975]], "relaxed_in": "r²SCAN", "starting_structure": "a calculated one from the Alexandria database"}, "ground_state": {"method": "r²SCAN", "program": "our DFT code", "energy_above_hull_meV_per_atom": 17, "magnetic_order": "none"}, "notes_on_the_results": {"notes": ["Within 1.5 eV of the Fermi level the density of states, per eV and atom and averaged over about 0.1 eV, is highest (0.47) at the lower end of that range. Within 1.5 eV of the Fermi level it is lowest (0.000) at +1.00 eV.", "The remaining notes are on the crystal's structure and ground state.", "By the formula's charges, there are holes on its Hg or its anions, which r²SCAN may spread too far. So the real crystal may have moments or a gap, as most other salts with such holes do in our calculations."]}, "run_times": {"this_property": ["Our DFT code, r²SCAN single point with density of states (19 atoms, 6×6×6 k-mesh, 11×11×11 k-mesh for the density of states): 40 s on 16 vCPUs (Intel Xeon)."]}}